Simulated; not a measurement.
{"formula": "C12H16NiS8", "space_group": "P1", "property": "refractive index and optical absorption", "method": {"name": "r²SCAN+rVV10 by independent particles, moved to HSE06's gap, without excitons, local fields, phonons or spin–orbit coupling", "program": "dft", "known_error": "In our tests on three crystals of molecules or rare-gas atoms the refractive index was 6 to 9% too high, partly because their relaxed cells are denser than the measured ones."}, "notes": ["The onsets rest on HSE06's gap, which is too narrow in such crystals, and leave out excitons, which lower a real edge and so take back much of that error, or reverse it. In our two tests, that gap lay 0.3 and 0.4 eV above the measured edge of absorption.", "Coordinates of k are in the reciprocal axes of the conventional cell."], "caution": "Some of these results are doubtful; see the notes after them.", "structure": {"cell": {"a": 6.851, "b": 7.604, "c": 9.095, "alpha": 71.08, "beta": 75.83, "gamma": 76.81}, "sites": [["Ni", "1a", 0.0018, 0.0001, 0.0004], ["C", "1a", 0.0709, 0.1765, 0.6413], ["C", "1a", 0.1709, 0.4519, 0.1654], ["C", "1a", 0.2159, 0.3892, 0.3325], ["C", "1a", 0.2626, 0.1571, 0.6765], ["C", "1a", 0.4196, 0.2602, 0.348], ["C", "1a", 0.4348, 0.5643, 0.7592], ["C", "1a", 0.5971, 0.3444, 0.2293], ["C", "1a", 0.6266, 0.6086, 0.6367], ["C", "1a", 0.7476, 0.8234, 0.3218], ["C", "1a", 0.7485, 0.718, 0.6848], ["C", "1a", 0.8123, 0.612, 0.844], ["C", "1a", 0.9283, 0.8337, 0.3607], ["H", "1a", 0.014, 0.5252, 0.1639], ["H", "1a", 0.1929, 0.3321, 0.1183], ["H", "1a", 0.2111, 0.512, 0.3717], ["H", "1a", 0.2705, 0.5514, 0.0881], ["H", "1a", 0.3488, 0.6902, 0.7923], ["H", "1a", 0.336, 0.5083, 0.7139], ["H", "1a", 0.4121, 0.124, 0.3349], ["H", "1a", 0.4775, 0.4565, 0.8642], ["H", "1a", 0.5842, 0.3498, 0.1108], ["H", "1a", 0.5985, 0.4862, 0.2334], ["H", "1a", 0.66, 0.8564, 0.6883], ["H", "1a", 0.7426, 0.2563, 0.2523], ["H", "1a", 0.6807, 0.6191, 0.9388], ["H", "1a", 0.722, 0.4784, 0.6182], ["H", "1a", 0.926, 0.6775, 0.8639], ["H", "1a", 0.8752, 0.4645, 0.8507], ["S", "1a", 0.0054, 0.2687, 0.4557], ["S", "1a", 0.1183, 0.9244, 0.212], ["S", "1a", 0.2918, 0.067, 0.8706], ["S", "1a", 0.4823, 0.2168, 0.5422], ["S", "1a", 0.5361, 0.7387, 0.4521], ["S", "1a", 0.7217, 0.9066, 0.127], ["S", "1a", 0.8758, 0.1002, 0.7918], ["S", "1a", 0.9882, 0.7589, 0.5479]], "relaxed_in": "r²SCAN+rVV10", "starting_structure": "a measured one from the Crystallography Open Database"}, "values": {"refractive_index_at_long_wavelengths": 3.44, "electronic_permittivity": 11.9, "refractive_index_at_589_nm": 1.92, "refractive_index_at_589_nm_by_polarisation": {"at 29° from b": 1.71, "at 45° from c": 1.73, "at 13° from a": 2.27}, "birefringence_at_long_wavelengths": 3.231, "birefringence_at_589_nm": 0.564, "abbe_number": null, "onset_of_direct_absorption_at_1_per_μm_eV": 0.34, "onset_above_band_gap_eV": 0.0, "onset_of_direct_absorption_at_10_per_μm_eV": 0.64, "direct_absorption_at_589_nm_per_μm": 1.3, "efficiency_of_an_ideal_solar_cell_0.5_μm_thick_by_direct_absorption_percent": 5.3}, "ground_state": {"method": "r²SCAN+rVV10", "program": "dft", "energy_above_hull_meV_per_atom": 115, "magnetic_order": "none"}, "notes_on_the_results": {"notes": ["Every transition is moved up by 0.13 eV, which makes the least direct gap 0.34 eV, as in HSE06. That is also its band gap.", "The transition across r²SCAN+rVV10's least direct gap, at the zone-boundary point k = (0.5, 0.5, 0), is weak: its Kane energy 2|p|²/m is 0.63 eV, as a mean over polarisations. The first transition at that point whose mean Kane energy is 1 eV or more lies 2.72 eV higher.", "Some polarisation reaches 1 per μm at 0.34 eV, and at 0.64 eV all of them do, a spread of 0.30 eV. The first polarisation lies at 33° from c and the last at 10° from a, 90° apart.", "Up to 7 eV, the mean ε₂, smoothed by 0.1 eV, has peaks of 13 at 0.8 eV, 5.9 at 3.6 eV and 3.4 at 4.3 eV.", "Light of 589 nm lies above the direct gap, so the index there is the real part of a complex one, which we haven't tested and which can change fast with the wavelength. The mean index rises by 0.2818 from 656 to 486 nm, for an Abbe number of 3.3, which doesn't count, since the crystal absorbs at or near those wavelengths.", "Sunlight (AM1.5G) offers 68.0 mA/cm² above the band gap of 0.34 eV, of which a film 500 nm thick on a mirror, with no reflection at its front, absorbs 55.0. With only the radiative loss of a perfect absorber with that gap, a film's efficiency would be 5.3%.", "The remaining notes are on the crystal's structure and ground state.", "Its volume ends 6% smaller than in the measured structure from which it began. The calculation leaves out thermal and zero-point expansion.", "In r²SCAN+rVV10, a gap as narrow as this crystal's is often half the real one, or less."]}, "run_times": {"this_property": ["HSE06 single point with band energies, 2 runs (37 atoms, 45 k-points): 38 s (bands at 7 k-points) and 44 s (bands at 8 k-points) on 32 vCPUs (AMD EPYC).", "HSE06 single point (37 atoms, 45 k-points): 31 s on 32 vCPUs (AMD EPYC).", "r²SCAN+rVV10 single point with independent-particle optics (37 atoms, 90 k-points, 168 bands, k·p interpolation between the k-points): 65 s on 16 vCPUs (AMD EPYC).", "r²SCAN+rVV10 single point with independent-particle optics (37 atoms, 90 k-points, 1 k-point for the optics, 47 empty bands): 46 s on 16 vCPUs (AMD EPYC).", "Together these used 90 vCPU-minutes."]}}